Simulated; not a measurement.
{"formula": "Sr2CrMoO6", "space_group": "C2/m", "property": "refractive index and optical absorption", "method": {"name": "r²SCAN+U by independent particles, moved to HSE06's gap, without excitons, local fields, phonons or spin–orbit coupling", "program": "dft", "known_error": "We have no test on magnets, and in our tests on 54 other crystals with direct gaps over 1.2 eV, it missed the refractive index measured below the gap by 3% on average."}, "notes": ["In a magnet one shift for all transitions is crude, and those within an ion's own shell, which colour many such crystals, are missing.", "The onsets share the error of HSE06's gap. In our tests on 44 magnetic insulators of 3d metals, HSE06 missed the measured gap, mostly an edge of absorption, by 0.7 eV on average, and was usually too wide.", "The remaining notes are on the crystal's structure and ground state.", "The gap in r²SCAN+U may be too narrow, but a U on Mo or W can also open a gap in a crystal that is really a metal.", "r²SCAN+U can choose the wrong magnetic order, or give one to a crystal that really has none.", "With a U, an order of the d orbitals can distort a crystal far more than it really does."], "caution": "Some of these results are doubtful; see the notes after them.", "structure": {"cell": {"a": 9.513, "b": 5.594, "c": 5.609, "beta": 126.12}, "sites": [["Sr", "4i", 0.2502, 0, 0.7525], ["Cr", "2a", 0, 0, 0], ["Mo", "2d", 0, 0.5, 0.5], ["O", "4i", 0.2542, 0, 0.289], ["O", "8j", 0.0187, 0.2486, 0.7704]], "relaxed_in": "r²SCAN+U (U = 1 eV on Cr and 2.7 eV on Mo)", "starting_structure": "a calculated one from the Open Quantum Materials Database"}, "values": {"refractive_index_at_long_wavelengths": 2.38, "electronic_permittivity": 5.69, "refractive_index_at_589_nm": 2.59, "refractive_index_at_589_nm_by_polarisation": {"at 3° from c": 2.47, "along b": 2.48, "nearly perpendicular to the bc plane": 2.82}, "birefringence_at_long_wavelengths": 0.172, "birefringence_at_589_nm": 0.353, "abbe_number": null, "onset_of_direct_absorption_at_1_per_μm_eV": 2.73, "onset_above_band_gap_eV": 1.55, "onset_of_direct_absorption_at_10_per_μm_eV": 2.76, "direct_absorption_at_589_nm_per_μm": 0.41, "efficiency_of_an_ideal_solar_cell_0.5_μm_thick_by_direct_absorption_percent": 10.1}, "ground_state": {"method": "r²SCAN+U", "program": "dft", "energy_above_hull_meV_per_atom": 0, "magnetic_order": "antiferromagnetic"}, "notes_on_the_results": {"notes": ["Every transition is moved up by 0.40 eV, which makes the least direct gap 1.17 eV, as in HSE06. That is also its band gap.", "The transition across r²SCAN+U's least direct gap is forbidden or nearly so: its Kane energy 2|p|²/m is under 0.01 eV. The first transition at that point whose mean Kane energy is 1 eV or more lies 2.94 eV higher.", "Direct absorption that is under 1 per μm, but can still matter in a thick piece, begins at the least direct gap of 1.17 eV.", "The polarisations' onsets lie close together: their spread, from where one reaches 1 per μm to where all do, is 0.06 eV.", "Up to 8 eV, the mean ε₂, smoothed, has 6 peaks, of which the lowest in energy and the most prominent are 6.2 at 2.9 eV, 2.9 at 3.4 eV, 6.0 at 4.5 eV and 5.5 at 5.2 eV.", "Light of 589 nm lies above the direct gap, so the index there is the real part of a complex one, which we haven't tested and which can change fast with the wavelength. The mean index rises by 0.3304 from 656 to 486 nm, for an Abbe number of 4.8, which doesn't count, since the crystal absorbs at or near those wavelengths.", "Sunlight (AM1.5G) offers 41.3 mA/cm² above the band gap of 1.17 eV, of which a film 500 nm thick on a mirror, with no reflection at its front, absorbs 13.0. With only the radiative loss of a perfect absorber with that gap, a film's efficiency would be 10.1%.", "HSE06 can hold up moments and open a false gap in a compound of a 4d or 5d metal that is really a metal, as many ruthenates and molybdates are.", "The remaining notes are on the crystal's structure and ground state.", "The crystal's relaxation began in space group Fm-3m with 10 atoms in the primitive cell, and didn't keep that symmetry."]}, "run_times": {"this_property": ["HSE06 single point with band energies, 2 runs (20 atoms, 36 k-points, bands at 2 k-points, spin-polarised): 4.2 to 5.9 min each on 16 vCPUs.", "PBEsol+U single point, 2 runs (20 atoms, 12 k-points, spin-polarised): 16 to 21 s each on 4 vCPUs (Intel Xeon).", "PBEsol+U search for the lowest filling of the orbitals (20 atoms, 12 k-points, spin-polarised, light settings): 79 s on 4 vCPUs (Intel Xeon).", "r²SCAN+U single point with independent-particle optics, 2 runs (20 atoms, 150 k-points, spin-polarised): 82 s (1 k-point for the optics, 66 empty bands) and 22 min (95 empty bands) on 16 vCPUs.", "Together these used 9.2 vCPU-hours."]}}